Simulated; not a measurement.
{"formula": "Sr2InAs2", "space_group": "Cmc2_1", "property": "electric field gradients and quadrupole couplings", "method": {"name": "r²SCAN+rVV10", "program": "dft", "known_error": "In our tests on 74 crystals, 83 quadrupole couplings of various elements lay typically 10% from the measured ones, and within 25% four times in five, though small ones can be far off."}, "notes": ["The gradients are for atoms at rest. Vzz is the tensor's principal value of largest size. A coupling is the size of eQVzz/h, for the isotope's tabulated quadrupole moment Q (Stone, IAEA, INDC(NDS)-0833, 2021). A site's number counts its element's sites in the structure's order.", "Spin–orbit coupling is left out, which can move the gradients at and beside In. In our tests it moved some heavy elements' by next to nothing, and Bi's in Bi₂Se₃ by over half."], "caution": "Some of these results are doubtful; see the notes after them.", "structure": {"cell": {"a": 4.314, "b": 16.565, "c": 8.499}, "sites": [["Sr", "4a", 0, 0.0406, 0], ["Sr", "4a", 0, 0.1927, 0.3758], ["In", "4a", 0, 0.4009, 0.1614], ["As", "4a", 0, 0.1852, 0.7606], ["As", "4a", 0, 0.4488, 0.7849]], "relaxed_in": "r²SCAN+rVV10", "starting_structure": "a calculated one from the Alexandria database"}, "values": {"sites": {"Sr1": {"Vzz_1e21_V_per_m2": 4.96, "asymmetry": 0.34, "isotope": "87Sr", "quadrupole_coupling_size_MHz": 36.6, "highest_NQR_line_MHz": 6.04}, "Sr2": {"Vzz_1e21_V_per_m2": 3.13, "asymmetry": 0.21, "isotope": "87Sr", "quadrupole_coupling_size_MHz": 23.1, "highest_NQR_line_MHz": 3.84}, "In": {"Vzz_1e21_V_per_m2": 2.86, "asymmetry": 0.92, "isotope": "115In", "quadrupole_coupling_size_MHz": 53.5, "highest_NQR_line_MHz": 8.26}, "As1": {"Vzz_1e21_V_per_m2": -12.7, "asymmetry": 0.42, "Vzz_axis": "at 81° to its shortest bond (to In)", "isotope": "75As", "quadrupole_coupling_size_MHz": 95.6, "highest_NQR_line_MHz": 49.2}, "As2": {"Vzz_1e21_V_per_m2": 19.7, "asymmetry": 0.37, "Vzz_axis": "at 17° to its shortest bond (to In)", "isotope": "75As", "quadrupole_coupling_size_MHz": 148, "highest_NQR_line_MHz": 75.9}}}, "ground_state": {"method": "r²SCAN+rVV10", "program": "dft", "energy_above_hull_meV_per_atom": 127, "magnetic_order": "none"}, "notes_on_the_results": {"notes": ["By Löwdin's projections, As1's p orbital along the axis of Vzz holds 1.45 electrons, and the two across it 1.22 each on average; As2's p orbital along the axis of Vzz holds 1.09 electrons, and the two across it 1.40 each on average. These counts move charge from anions to cations, so they compare only between sites with like neighbours, and to about 0.03 electron. In our tests such counts followed large changes of a gradient, but not always those of about 10%.", "At Sr1, Sr2 and In, a coarser mesh of k-points may change the gradient by up to a quarter, or by 0.04 × 10²¹ V/m² where it is small.", "Where the asymmetry is near 1, Vzz's sign and axis say little."]}, "run_times": {"this_property": ["r²SCAN+rVV10 single point with electric field gradients, 2 runs (10 atoms): 24 s (600 k-points) and 47 s (1,250 k-points) on 16 vCPUs (AMD EPYC).", "r²SCAN+rVV10 single point (10 atoms, 270 k-points): 27 s on 16 vCPUs (AMD EPYC).", "Together these used 26 vCPU-minutes."]}}